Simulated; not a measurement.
{"material": "amorphous Zr₇₀Y₂₂La₈ oxide", "family": "amorphous high-κ oxides", "design": {"base": "Zr", "second": "Y", "second_percent": 22, "third": "La", "third_percent": 8, "fourth": null, "fourth_percent": 0, "nitrogen": 0}, "nominal_atomic_percent": {"La": 2.81, "O": 64.91, "Y": 7.72, "Zr": 24.56}, "method": "One cell of this glass, which learned potentials quenched from the melt and DFT then relaxed. One cell's values scatter about the glass's. Springs kept the hot anions from pairing. So fast a quench leaves more disorder than a real glass has, and the composition may really crystallise or unmix. VASP then calculated the cells in r²SCAN+rVV10 at one k-point, without spin. A cell counts as relaxed if no force is over 0.15 eV/Å. A learned potential proposes how the ions follow a strain or a field, and directions in which it slides are pinned. That can leave one cell's modulus a fifth too high. The moduli are Voigt's averages, an upper bound. Neighbours are counted within 1.32 times the cation's usual distance to its three nearest anions, and their means are over the cations. The mean bond length averages each kind of bond's median. The formation energy is from the elements' crystals and molecules, whose runs had their own cutoff and k-meshes, with no correction. The electrons' responses are plain r²SCAN's. The spectrum is of independent electrons on a finer mesh, with the empty bands raised by HSE06's shift. Tauc's line is fitted where α is 30,000 to 200,000 per cm, and no gap is given where it ends well below the cells' lowest transitions. The index is at 633 nm, from ε∞ in a finite field, with that spectrum's dispersion.", "check_against_measurements": {"summary": "Against measurements on dense films and bulk glasses of oxides and oxynitrides, this method's mean error, and its root-mean-square error in a change, were: density 1% low and 5% (45 cases); Young's modulus 18% low and 21% (29 cases); index 1% high and 3% (34 cases); dielectric constant κ 3% low and 37% (76 cases); Tauc gap 13% low and 23% (31 cases, and 1 with no value). Over amorphous materials of all sorts, they were 1% high and 2% for 50 bond lengths, and 1% high and 13% for 53 coordination numbers. No formation energy or thermal conductivity was compared.", "properties": {"density": {"bar": "met", "least_change_taken_as_resolved": "12%"}, "Young's modulus": {"bar": "missed, with an error in a change of 21% (23% among films), against a bar of 11% and 64% for predicting no change", "least_change_taken_as_resolved": "26%"}, "refractive index": {"bar": "missed, with an error in a change of 4.1% among films, against a bar of 3.5% and 19% for predicting no change", "least_change_taken_as_resolved": "7%"}, "dielectric constant κ": {"bar": "missed, with an error in a change of 37% (45% among films), against a bar of 15% and 90% for predicting no change", "least_change_taken_as_resolved": "57%"}, "Tauc gap": {"bar": "missed, with an error in a change of 23%, against a bar of 9% and 39% for predicting no change", "least_change_taken_as_resolved": "26%"}, "mean bond length": {"bar": "missed, with an error in a change of 2.7% among films, against a bar of 2% and 22% for predicting no change", "least_change_taken_as_resolved": "4%"}, "mean coordination number": {"bar": "missed, with an error in a change of 13% (15% among films), against a bar of 10% and 69% for predicting no change", "least_change_taken_as_resolved": "17%"}}}, "known_limit": "In the comparison with measurements, five of nine films with much La or Zr had a calculated κ of 1.6 to 1.8 times the measured one, though two of LaLuO₃ had a third too little. So a rise in κ that comes from adding either may not be real.", "atoms_in_the_cell": {"La": 2, "O": 63, "Y": 8, "Zr": 24}, "density_g_per_cm3": 5.249, "youngs_modulus_gpa": 121.757, "mean_coordination": 6.324, "mean_bond_length_angstrom": 2.19, "formation_energy_ev_per_atom": -3.716, "static_dielectric_constant": 19.261, "refractive_index": 2.094, "tauc_gap_ev": 5.214, "bulk_modulus_gpa": 111.033, "shear_modulus_gpa": 46.217, "electronic_dielectric_constant": 4.244, "hse06_gap_between_levels_at_gamma_ev": 4.914, "failures": [], "structure_from_the_learned_potential": {"cubic_cell_side_angstrom": 11.0, "positions_angstrom": {"La": [[3.784, 1.13, 2.992], [4.714, 8.706, 1.296]], "O": [[10.617, 0.516, 3.46], [0.841, 3.381, 9.084], [0.501, 1.429, 6.577], [3.51, 8.329, 7.776], [6.164, 7.473, 3.243], [4.217, 4.322, 10.954], [1.324, 6.381, 4.417], [5.818, 0.365, 5.655], [7.649, 2.351, 0.881], [1.356, 4.061, 2.586], [9.021, 4.149, 4.907], [1.274, 7.134, 1.708], [3.873, 7.043, 10.869], [8.772, 9.974, 8.865], [6.491, 1.768, 9.125], [1.144, 6.323, 7.93], [9.212, 1.688, 8.327], [3.774, 6.111, 5.608], [2.689, 9.357, 4.945], [2.881, 0.48, 6.5], [10.431, 2.054, 0.662], [1.953, 1.219, 1.281], [5.38, 10.504, 8.212], [10.979, 9.588, 1.166], [6.57, 7.086, 0.556], [8.423, 10.15, 5.84], [0.51, 0.019, 9.696], [10.154, 5.506, 0.177], [4.04, 2.671, 4.929], [1.795, 1.554, 4.116], [1.73, 5.455, 10.263], [3.486, 2.036, 9.268], [8.045, 10.842, 2.805], [6.158, 7.551, 9.006], [9.948, 6.377, 5.505], [5.412, 10.476, 2.705], [9.344, 3.612, 9.955], [10.941, 9.173, 6.898], [6.785, 5.078, 7.972], [8.821, 8.333, 1.113], [6.431, 10.285, 0.05], [7.577, 2.623, 6.703], [3.582, 7.08, 2.841], [9.924, 3.416, 2.76], [6.35, 5.127, 5.203], [4.039, 5.704, 8.624], [6.056, 2.197, 2.939], [2.78, 3.952, 7.197], [1.211, 8.469, 10.131], [0.03, 8.939, 4.15], [4.602, 4.594, 2.575], [5.011, 1.639, 0.719], [8.528, 8.388, 3.768], [9.86, 7.531, 9.579], [5.331, 8.592, 5.687], [9.494, 4.588, 7.673], [9.794, 6.288, 2.533], [6.801, 4.353, 10.515], [3.584, 10.2, 10.605], [7.442, 4.859, 2.011], [0.789, 3.991, 5.519], [7.76, 7.388, 6.468], [2.606, 9.628, 2.115]], "Y": [[5.418, 6.896, 7.051], [6.149, 2.715, 5.038], [7.384, 0.341, 7.454], [7.641, 8.613, 10.137], [6.714, 9.689, 4.398], [0.918, 10.698, 5.329], [9.894, 2.762, 6.375], [2.682, 5.426, 1.432]], "Zr": [[9.77, 9.844, 2.758], [10.642, 9.324, 8.829], [2.94, 3.933, 9.246], [1.908, 5.598, 6.201], [10.683, 7.46, 0.632], [10.755, 5.19, 9.272], [4.948, 5.998, 3.947], [0.533, 2.147, 2.478], [2.348, 2.356, 5.979], [5.591, 5.943, 10.061], [7.639, 3.365, 8.772], [4.203, 9.975, 6.601], [2.653, 7.281, 9.244], [4.837, 0.684, 9.809], [9.022, 3.835, 1.043], [9.412, 8.342, 5.659], [1.757, 10.41, 0.412], [8.179, 5.424, 6.265], [7.83, 6.895, 2.249], [10.663, 5.075, 3.903], [10.65, 1.871, 9.682], [6.779, 0.639, 1.545], [5.819, 3.545, 1.228], [1.959, 8.152, 3.51]]}}, "structure_relaxed_by_dft": {"cubic_cell_side_angstrom": 10.982, "positions_angstrom": {"La": [[3.829, 0.989, 3.194], [4.727, 8.703, 1.224]], "O": [[10.609, 0.547, 3.487], [0.823, 3.371, 9.129], [0.485, 1.477, 6.655], [3.494, 8.21, 7.734], [6.187, 7.595, 3.077], [4.171, 4.294, 0.073], [1.341, 6.408, 4.368], [5.658, 0.01, 5.602], [7.656, 2.327, 0.913], [1.354, 4.102, 2.593], [8.902, 4.261, 4.878], [1.297, 7.143, 1.682], [3.865, 6.993, 10.874], [8.762, 9.954, 8.791], [6.471, 1.714, 9.048], [1.104, 6.323, 7.97], [9.128, 1.719, 8.229], [3.699, 5.978, 5.653], [2.718, 9.45, 4.836], [2.849, 0.408, 6.565], [10.488, 2.081, 0.651], [2.031, 1.227, 1.362], [5.344, 10.418, 8.163], [0.016, 9.574, 1.212], [6.611, 7.031, 0.511], [8.463, 10.204, 5.733], [0.477, 0.026, 9.708], [10.102, 5.484, 0.18], [4.141, 2.572, 5.102], [1.808, 1.609, 4.198], [1.706, 5.459, 10.291], [3.473, 2.02, 9.221], [8.024, 10.787, 2.773], [6.13, 7.498, 8.99], [10.043, 6.41, 5.581], [5.431, 10.41, 2.673], [9.285, 3.573, 9.932], [10.982, 9.196, 6.894], [6.808, 5.061, 7.928], [8.821, 8.329, 1.075], [6.418, 10.257, 0.004], [7.451, 2.542, 6.555], [3.566, 7.158, 2.825], [9.93, 3.382, 2.822], [6.378, 5.398, 5.245], [4.034, 5.627, 8.662], [6.019, 2.179, 2.95], [2.66, 3.972, 7.256], [1.197, 8.459, 10.125], [0.051, 8.971, 4.175], [4.76, 4.71, 2.738], [5.025, 1.62, 0.697], [8.573, 8.316, 3.767], [9.846, 7.497, 9.545], [5.207, 8.262, 5.471], [9.485, 4.518, 7.639], [9.834, 6.312, 2.52], [6.715, 4.252, 10.461], [3.546, 10.163, 10.535], [7.493, 4.821, 1.987], [0.742, 3.988, 5.482], [7.817, 7.503, 6.535], [2.64, 9.633, 2.078]], "Y": [[5.361, 6.769, 7.082], [6.176, 3.154, 4.882], [7.291, 0.316, 7.341], [7.633, 8.579, 10.058], [6.698, 9.541, 4.329], [0.914, 10.729, 5.379], [9.789, 2.71, 6.239], [2.727, 5.443, 1.494]], "Zr": [[9.755, 9.848, 2.771], [10.637, 9.313, 8.817], [2.909, 3.91, 9.294], [1.806, 5.609, 6.194], [10.674, 7.447, 0.616], [10.717, 5.176, 9.265], [4.914, 6.302, 4.042], [0.594, 2.159, 2.51], [2.381, 2.336, 6.084], [5.582, 5.902, 10.08], [7.603, 3.32, 8.712], [4.171, 9.854, 6.485], [2.627, 7.251, 9.256], [4.831, 0.641, 9.749], [9.056, 3.77, 1.052], [9.448, 8.39, 5.667], [1.762, 10.447, 0.416], [8.242, 5.542, 6.315], [7.853, 6.867, 2.205], [10.662, 5.089, 3.889], [10.585, 1.866, 9.608], [6.747, 0.623, 1.515], [5.793, 3.536, 1.285], [1.895, 8.205, 3.435]]}}, "run_times": ["melt and quench on the learned potential PET-MAD-S 1.6 (with VASP's single points, to correct its pressure), 6 runs (97 to 102 atoms): 8,695 to 11,865 s each on 4 vCPUs (AMD EPYC).", "r²SCAN+rVV10 relaxation in VASP, 6 runs (97 to 102 atoms): 365 to 1,130 s each on 16 vCPUs (AMD EPYC, Intel Xeon).", "r²SCAN response to a field in VASP, 4 runs (97 to 102 atoms): 2,381 to 4,067 s each on 16 vCPUs (AMD EPYC).", "r²SCAN+rVV10 force constants in VASP, 4 runs (97 to 102 atoms): 659 to 855 s each on 16 vCPUs (AMD EPYC, Intel Xeon).", "r²SCAN+rVV10 elastic constants in VASP, 6 runs (97 to 102 atoms): 1,037 to 2,238 s each on 16 vCPUs (AMD EPYC, Intel Xeon).", "HSE06 levels in VASP, 4 runs (97 to 102 atoms): 255 to 576 s each on 16 vCPUs (AMD EPYC, Intel Xeon).", "r²SCAN optical spectrum in VASP, 4 runs (97 to 102 atoms): 814 to 1,488 s each on 16 vCPUs (AMD EPYC, Intel Xeon)."]}